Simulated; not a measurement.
{"fragment": "SiH3Cl", "formula": "SiH3Cl", "covered_by": "N(CH3)2*, 5 in the cell, or 3.7 a nm²", "face": "Mo₃Si(110)", "about": "Part of a network of reactions for the thermal atomic layer deposition of Mo3Si on itself. The slab was cut from the crystal at rev-vdW-DF2's lattice (a = 4.891 Å), and is 6.7 Å thick, with its lowest 44% of atoms held and Si outermost. In rev-vdW-DF2 it had the lowest surface energy of 15 endings of 5 low-index faces that aren't polar, each in its smallest cell, at chemical potentials midway between those of the film's equilibria with its two neighbouring solids. In rev-vdW-DF2's tests of this slab with Cl, CO and an adatom, a finer k-mesh than the energies' moved an energy of adsorption by up to 0.008 eV (0.5%), a wider cell (where the site was the same) by 0.005 eV (0.3%), and more held layers by 0.05 eV (3.1%), where the percentages are of those energies' mean size.", "method": "Plane-wave PAW DFT in our DFT code. rev-vdW-DF2 made the structures and vibrations, from starts that learned potentials proposed, and r²SCAN+rVV10, optB88-vdW and RPBE are single points on those structures. optB88-vdW is close kin to rev-vdW-DF2, so their agreement shows little. RPBE has no dispersion, so it binds large fragments too weakly, to the slab and to each other. A star marks what is adsorbed. Energies are electronic, with no zero-point energy unless they say so. PET-MAD ran with D3 dispersion. The slab is Mo48Si24, with its lowest 32 atoms held, in a cell of 1.35 nm² by 27.5 Å, with a dipole correction. Its k-mesh is 2×2 shifted for structures and 3×3 shifted for energies, which are extrapolated from a Gaussian smearing of 0.2 eV. Each energy had a search for lower electronic states. rev-vdW-DF2's also tested for a magnet, and the other methods have spin only where it found one. In a bond or a structure the slab's atoms are marked (s) and the layer's (l), and z is from the slab's highest atom under the layer alone. Atoms count as bonded within 1.22 times the sum of their covalent radii plus 0.1 Å, and hollows of different stacking aren't told apart. Wavenumbers are with the slab held still, so by the reduced mass the stretch of a bond to one of its atoms is too low, by up to about half where that atom is much the lighter. The layer is held still too, so the stretch of a heavy atom's bond to one of its light atoms can be several times too low. The layer's copies are spectators, and whatever the equation names is added to them. Every structure has that same count, which stay whole on the slab but are arranged anew, and its energy is taken against the layer alone, as its own search arranged it, which needn't be the lowest way. What is added can squeeze the spectators into the rest of a small cell, which can cost more than on a wide face at this coverage. Only a metal atom that is added, bare or in a complex, may bond to spectators, and not if one of its ligands is their like. Any other bond to one counts as another species, and so as another step. Whether such a layer would form, or last at a process's temperature, isn't tested here.", "the_layer_alone_in_rev-vdW-DF2": {"copies_by_their_bonds": {"N to 1 Mo and 1 Si": 3, "N to 1 Si": 2}}, "known_errors": ["Against 9 binding energies of H, O and small molecules on Ru, Rh and Ir, derived from measurements, the mean absolute error was 0.33 eV (29% of the mean size) in rev-vdW-DF2, 0.49 (43%) in r²SCAN+rVV10, 0.33 (29%) in optB88-vdW and 0.29 (25%) in RPBE. In rev-vdW-DF2, all of them were too strong. RPBE's error is mostly that of NH₃ and two alkanes, which it binds too weakly or not at all. In rev-vdW-DF2, 7 differences between them of over 0.2 eV (0.61 on average) were 25% off, and 100% had the right sign. So rev-vdW-DF2 missed our pass mark (0.2 eV and 25%, with differences under 50% off and 85% right in sign). Trends between faces are barely tested. No measured case had a halogen, a precursor or a large ligand, or was on Mo or a compound.", "That check is of clean faces. Among spectators only two values were checked, water's binding among O on Ru and CO's barrier to burning among O on Rh (with 0.44 of a layer, against the measured 0.5), and the mean absolute error was 0.18 eV (20% of the mean size) in rev-vdW-DF2, 0.33 (37%) in r²SCAN+rVV10, 0.18 (21%) in optB88-vdW and 0.27 (30%) in RPBE. These are too few for a pass.", "A lower arrangement may exist. A fragment that is no step's reactant has seldom had such a start.", "Of 161 random states and tops on covered faces, a search twice as long from another seed found one lower by over 0.1 eV for 29 (18%), by 1.12 eV at most, and only a higher one for 25. It found one for 1 of the 2 that had none.", "In 14 random cases with no spin in the narrower cells, VASP's r²SCAN+rVV10 gave the saddles' heights over their two ends within 0.008 eV of this program's on average (1.0% of their mean size), and 0.04 eV at worst."], "search": "The learned potential PET-MAD relaxed 56 starts, and then 32 changes to the lowest. The starts brought the free molecule down onto the layer or into a hole in it, or took its poses from the clean face, so a lower form may lie behind a barrier. Some were set aside, as it broke up (2 starts). Another learned potential relaxed the lowest again. DFT relaxed 5 of the proposed structures.", "reaction": "SiH3Cl(g) → SiH3Cl*", "its_energy_eV": {"covered": {"rev-vdW-DF2": -1.25, "r²SCAN+rVV10": -1.44, "optB88-vdW": -1.21, "RPBE": -0.3, "range": "1.14 eV, 109% of their mean size (0.23 eV without RPBE)", "signs": "agree"}, "clean": {"rev-vdW-DF2": -1.57, "r²SCAN+rVV10": -1.69, "optB88-vdW": -1.43, "RPBE": -0.9}}, "rise_from_the_clean_face_eV": {"rev-vdW-DF2": 0.32, "r²SCAN+rVV10": 0.25, "optB88-vdW": 0.23, "RPBE": 0.59, "range": "0.36 eV, 104% of their mean size (0.09 eV without RPBE)", "signs": "agree"}, "entrance": "PET-MAD pressed the molecule through the layer onto the slab and lifted it off in several ways, and DFT relaxed only the highest point of the lowest one or two, with the height of its centre held and springs that keep its bonds from stretching far, which can raise it. A point whose layer then moved by over 0.8 Å is passed over, so the easiest way in may be lower. It lay 4.5 Å from the slab, and at -0.09 eV against the free molecule in rev-vdW-DF2. So no clear barrier over the gas was seen, but the potential may hide one further in. The layer moved by up to 0.7 Å in that relaxation, so a point further in may lie higher.", "in_rev-vdW-DF2": {"bonded": "Si to 2 Mo and 2 Si; H to 1 Mo (×2)", "bonded_on_the_clean_face": "Si to 2 Mo and 2 Si; H to 1 Mo (×2)", "bonds_to_the_slab_Å": {"Si1–Mo(s)": [2.61, 2.62], "Si1–Si(s)": [2.63, 2.81], "H2–Mo(s)": [1.84], "H3–Mo(s)": [1.83]}, "own_bonds_Å": {"Si1–H2": 1.68, "Si1–H3": 1.67, "Si1–H4": 1.5, "Si1–Cl5": 2.15}, "bader_charge_e": -0.5, "bader_charges_e": {"Si1": 1.95, "H2": -0.54, "H3": -0.53, "H4": -0.64, "Cl5": -0.75}, "work_function_eV": {"the_layer_alone": 3.42, "with_it": 3.91}, "wavenumbers_cm-1": "80 116 147 217 259 422 542 620 725 788 1225 1275 1486 1527 2085", "to_the_nearest_spectators_Å": ["H4–H(l) 2.71", "Cl5–H(l) 2.78", "Si1–H(l) 3.02"], "structure_Å": "Si1 0.00 0.00 1.43; H2 0.57 -1.55 1.16; H3 -0.40 1.60 1.14; H4 -1.14 -0.32 2.34; Cl5 1.44 0.46 2.96; Mo(s) 0.52 -1.45 -0.68; Mo(s) -0.27 1.53 -0.68; Si(s) -1.90 -0.58 -0.30; Si(s) 2.15 0.65 -0.27; H(l) -3.36 -1.53 1.39; H(l) 1.75 -2.29 3.20; H(l) -1.32 2.18 3.04"}, "doubts": ["Some of these results are doubtful; see the notes after them."], "notes_on_the_results": {"doubts": ["In rev-vdW-DF2 1 of 5 starts of SiH3Cl* didn't stay as they were. The lowest of those bonded to a spectator, or changed or pushed off one, 0.46 eV above the given state."]}, "run_times": ["a search for a fragment's layers with the learned potential PET-MAD (162 atoms): 3,865 s on 16 vCPUs (AMD EPYC).", "anneals by molecular dynamics, and relaxations with a learned potential, and not DFT (117 atoms): 123 s on one shared H100.", "relaxations with a learned potential, and not DFT, 2 runs (117 to 122 atoms): 2 s each on one shared H100.", "rev-vdW-DF2 relaxation of a slab in our DFT code, 10 runs (117 to 122 atoms): 120 to 730 s each on 16 vCPUs (AMD EPYC, Intel Xeon).", "rev-vdW-DF2 single point on a slab in our DFT code, with a search for lower electronic states, 5 runs (117 to 122 atoms): 32 to 1,225 s each on 16 vCPUs (AMD EPYC, Intel Xeon).", "a search for a fragment's poses with the learned potential PET-MAD (77 atoms): 253 s on 16 vCPUs (AMD EPYC).", "a search for a fragment's poses among spectators with the learned potential PET-MAD (122 atoms): 1,241 s on 16 vCPUs (AMD EPYC).", "r²SCAN+rVV10 single point on a slab in our DFT code, with a search for lower electronic states, 3 runs (117 to 122 atoms): 188 to 471 s each on 16 vCPUs (AMD EPYC, Intel Xeon).", "optB88-vdW single point on a slab in our DFT code, with a search for lower electronic states, 3 runs (117 to 122 atoms): 72 to 110 s each on 16 vCPUs (AMD EPYC, Intel Xeon).", "RPBE single point on a slab in our DFT code, with a search for lower electronic states, 3 runs (117 to 122 atoms): 49 to 130 s each on 16 vCPUs (AMD EPYC, Intel Xeon).", "rev-vdW-DF2 force constants of an adsorbate by finite differences in our DFT code (122 atoms): 688 s on 16 vCPUs (Intel Xeon).", "rev-vdW-DF2 relaxation with a molecule's height held in our DFT code, with the learned potential PET-MAD choosing the steps, 2 runs (122 atoms): 375 to 389 s each on 16 vCPUs (Intel Xeon)."]}